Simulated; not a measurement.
{"formula": "SrSn(PO4)2", "space_group": "C2/c", "property": "effective masses", "method": {"name": "r²SCAN without spin–orbit coupling or phonons, as the bare bands' conductivity masses, averaged over each edge's carriers at 300 K", "program": "The DFT code and BoltzTraP2 26.3.1", "known_error": "In our tests against HSE06 with spin–orbit coupling, r²SCAN's mean masses were 8% off for the electrons of 12 semiconductors and 13% off for the holes of nine, which were mostly too light."}, "notes": ["A carrier's mass is the harmonic mean over directions.", "The distance to the next band is the least at one k-point, among the states within 0.1 eV of the edge.", "Coordinates of k are in the reciprocal axes of the conventional cell.", "The remaining notes are on the crystal's structure and ground state.", "The gap in r²SCAN is typically 20 to 30% too narrow, by our tests."], "values": {"electron_mass_mₑ": 0.68, "electron_masses_by_direction_mₑ": {"along b": 0.52, "at 12° from the normal to the ab plane": 0.77, "at 12° from a": 0.83}, "electron_density_of_states_mass_mₑ": 0.67, "effective_density_of_conduction_states_at_300_K_per_cm3": 1.4e+19, "conduction_bottom_at": "Γ", "distance_to_the_next_conduction_band_eV": 0.54, "hole_mass_mₑ": 2.4, "hole_masses_by_direction_mₑ": {"at 25° from the normal to the ab plane": 1.5, "along b": 2.3, "at 25° from a": 6.8}, "hole_density_of_states_mass_mₑ": 2.7, "effective_density_of_valence_states_at_300_K_per_cm3": 1.1e+20, "valence_top_at": "zone-boundary point k = (1, 0, 0)", "distance_to_the_next_valence_band_eV": 0.03}, "structure": {"cell": {"a": 16.746, "b": 5.239, "c": 8.133, "beta": 115.98}, "sites": [["Sr", "4e", 0, 0.6795, 0.25], ["Sn", "4c", 0.25, 0.25, 0], ["P", "8f", 0.1415, 0.2383, 0.258], ["O", "8f", 0.0513, 0.2801, 0.1013], ["O", "8f", 0.1416, 0.0198, 0.8544], ["O", "8f", 0.1584, 0.459, 0.3983], ["O", "8f", 0.2209, 0.2296, 0.2127]], "relaxed_in": "r²SCAN", "starting_structure": "a measured one from the Crystallography Open Database"}, "ground_state": {"method": "r²SCAN", "program": "dft", "energy_above_hull_meV_per_atom": 0, "magnetic_order": "none"}, "run_times": {"this_property": ["r²SCAN single point with band energies, 5 runs (24 atoms, 36 k-points): from 9 s (bands at 58 k-points) to 62 s (bands at 320 k-points) on 16 vCPUs, summing to 2.3 min.", "BoltzTraP2, band interpolation and Boltzmann transport (24 atoms, 7 bands, 391 irreducible k-points): 6 s on 4 vCPUs (AMD EPYC).", "Together these used 37 vCPU-minutes."]}}